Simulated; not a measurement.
{"property": "adsorption energy", "adsorbate": "F", "adsorbate_name": "fluorine atom", "adsorbate_formula": "F", "surface": "a free monolayer of WS₂", "series": ["Adsorption of single atoms on a free monolayer of WS₂, changing the element", "Adsorption of F on layered materials, changing the material"], "definition": "The energy of the slab with one adsorbate, less those of the relaxed clean slab and the free adsorbate, so that a negative one means binding. It has no zero-point, thermal or spin–orbit term.", "method": "Plane-wave PAW DFT, with a dipole correction and Gaussian smearing of 0.01 eV, extrapolated to none. r²SCAN+rVV10 relaxed the slabs at a cutoff of 570 eV with a shifted 2×2 mesh. rev-vdW-DF2, RPBE-D3, HSE06-D3 and ωB97M-V are self-consistent single points on those structures, at 510 eV (570 for ωB97M-V). D3 is the dftd3 library's, with zero damping for RPBE and Becke–Johnson damping for HSE06. The free adsorbate is in a box, at Γ. The DFT code's cutoffs are the middle of a smooth edge, and its single points have its search for lower electronic states. Its runs with the adsorbate are spin-polarised, with the total moment held.", "slab": "The sheet has the bulk crystal's lattice, and one atom is held so that it can't drift. Its cell has 32 S and 16 W, and one adsorbate on one side, which is 0.72 per nm².", "search": "The learned potential PET-MAD with D3 proposed poses from 64 starts and 8 further moves. DFT took a few steps in 2 trials, and went on to relax 2. The search didn't look for reactions with the surface or for sites beneath it, which may lie lower. Starts were put in contact, so a barrier may lie between the gas and a structure here.", "known_errors": "Against 9 measured energies of hydrocarbons, N₂ and CO on graphite or graphene, r²SCAN+rVV10 passed our check. It missed them by 0.01 eV on average (3% of their mean), and changes between like cases by 0.02 eV (7%). The other methods' errors in the energies were 6% in rev-vdW-DF2 and 6% in RPBE-D3. None of those adsorbates had F, so this case counts as unchecked. In 76 adsorptions of molecules on silicon and, less often, its oxide and nitride, mostly weak ones, the mean differences from our values corrected to CCSD(T) were 8% (0.05 eV) for r²SCAN+rVV10, 10% for rev-vdW-DF2, 12% for ωB97M-V, 15% for RPBE-D3 and 17% for HSE06-D3. In 70 random cases, two searches that were at least as thorough as this one differed by over 0.05 eV in five (by up to 1.2 eV, or about 50%), and in a sixth only one of them found a minimum with the molecule whole. So a lower structure is missed in a few per cent or more. In 25 cases, 1.3 to 2 times the area moved the energy by 0.02 eV on average (1%), and 0.19 at most. In 27 cases on nine crystalline faces, a slab half as thick again moved it by 0.01 eV on average (1%) and 0.08 at most, but on rutile TiO₂(110) the thickness moved it by up to 0.3 eV (12%).", "adsorption_energy_eV": {"r²SCAN+rVV10": -1.32, "rev-vdW-DF2": -1.66, "RPBE-D3": -1.38, "HSE06-D3": -1.05, "ωB97M-V": -0.91}, "the_same_from_half_of_F2_eV": {"r²SCAN+rVV10": -0.45, "rev-vdW-DF2": -0.48, "RPBE-D3": -0.4, "HSE06-D3": -0.28, "ωB97M-V": -0.09}, "in_r²SCAN+rVV10": {"geometry": {"about": "A bond here is a distance within 0.4 Å of the sum of two covalent radii, or 0.3 Å with H.", "binding": "It is bonded to 1 S of the surface.", "bonds_to_the_surface": {"adsorbate F to surface S (which had bonds to 3 W)": {"ang": [1.87], "bond_index_ICOBI": [0.43]}}, "height_of_its_lowest_F_over_the_outermost_S_ang": 1.71, "largest_move_in_the_slab_but_for_H_ang": {"S": 0.04}, "shortest_distance_to_its_periodic_images_ang": 12.68}, "parts_of_the_energy_eV": {"straining_the_slab": 0.02, "joining_the_two_in_those_shapes": -1.34}, "rVV10's_term_within_the_whole_eV": -0.07, "bader_charges_e": {"net_on_the_adsorbate's_atoms": -0.53, "at_its_closest_bonds_before_and_after": {"surface S (which had bonds to 3 W)": [-0.73, -0.33]}}, "shift_of_the_vacuum_level_on_adsorption_eV": 0.33, "moments_muB": {"free_adsorbate": 1.0, "clean_slab": 0.0, "slab_with_the_adsorbate": 1.0, "of_which_on_the_adsorbate_by_hirshfeld": 0.31, "largest_on_an_atom_of_the_slab": {"S": 0.28}}, "vibrations": {"about": "Harmonic and unscaled. The slab is fixed but for atoms bonded to the adsorbate (unless 6.5 or more times as heavy as their partner), so some modes are partly the slab's. The zero-point change is with all of it fixed. The adsorbed list has only modes with over 12% of their kinetic energy on the adsorbate. Modes against the surface are rough, and those under 100 cm⁻¹ aren't listed.", "adsorbed_per_cm": [409], "change_of_zero_point_energy_on_adsorption_eV": 0.03}, "structure": {"about": "In Å, from the slab's nearest atom, with z along the outward normal.", "cell_ang": [[12.682, 0.0, 0.0], [-6.341, 10.983, 0.0], [0.0, 0.0, 20.0]], "adsorbate": ["F 0.00 0.69 1.74"], "nearest_atoms_of_the_slab": ["S 0.00 0.00 0.00", "S 1.59 2.73 0.03", "S -1.59 2.73 0.03", "W 1.58 0.90 -1.53", "W -1.58 0.90 -1.53", "S 3.17 -0.03 0.04", "S -3.17 -0.03 0.04", "W 0.00 -1.86 -1.54", "S 1.59 -2.78 0.03", "S -1.59 -2.78 0.03"]}}, "orbital_levels_from_the_vacuum_eV": {"about": "A thin slab's edges differ from a thick crystal's, and may be those of either face. An empty level within 1.2 eV of the vacuum is left out.", "r²SCAN+rVV10": {"clean_slab_over_the_whole_zone": {"highest_filled": -5.95, "lowest_empty": -3.98}, "free_adsorbate": {"highest_filled": -10.74, "lowest_empty": -8.07}, "clean_slab_on_the_mesh": {"highest_filled": -6.01, "lowest_empty": -3.9}, "with_the_adsorbate_on_the_mesh": {"highest_filled": -6.07, "lowest_empty": -5.24, "shares_of_those_on_the_adsorbate": [0.15, 0.24]}}, "HSE06": {"clean_slab_over_the_whole_zone": {"highest_filled": -6.12, "lowest_empty": -3.79}, "free_adsorbate": {"highest_filled": -12.13, "lowest_empty": -7.11}, "clean_slab_on_the_mesh": {"highest_filled": -6.19, "lowest_empty": -3.69}, "with_the_adsorbate_on_the_mesh": {"highest_filled": -6.36, "lowest_empty": -4.94, "shares_of_those_on_the_adsorbate": [0.09, 0.23]}}}, "runs_below": "They are those on the slab with its adsorbate, and any that ran out of memory. The references' had like inputs, and are left out with their warnings. The first steps were stopped after six on purpose, which the DFT code can call a failure.", "run_times": ["search for poses with the learned potential PET-MAD-S 1.6.0 and D3 (49 atoms): 112 s on 16 vCPUs (Intel Xeon).", "r²SCAN+rVV10 first steps from several poses in the DFT code (49 atoms): 416 s on 8 vCPUs (AMD EPYC).", "r²SCAN+rVV10 relaxation, 2 runs (49 atoms): 129 to 170 s each on 8 vCPUs (AMD EPYC).", "r²SCAN+rVV10 forces at displaced structures, for vibrations, in the DFT code (49 atoms): 865 s on 8 vCPUs (AMD EPYC).", "r²SCAN+rVV10 single point (49 atoms): 543 s on 8 vCPUs (Intel Xeon).", "rev-vdW-DF2 and RPBE single points (49 atoms): 198 s on 8 vCPUs (AMD EPYC).", "HSE06 single point (49 atoms): 25 s on one H200.", "ωB97M-V single point (49 atoms): 87 s on one H200."]}